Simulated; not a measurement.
{"formula": "MgVO3", "space_group": "Cmcm", "property": "electronic permittivity and Born charges", "method": {"name": "HSE06 perturbation theory, with the ions held, on the structure from r²SCAN+U (U = 1 eV on V), in its magnetic order and averaged over that order's domains", "program": "dft", "known_error": "In our tests of HSE06 on 15 magnetic insulators, beside four in which it gave no value or didn't finish, the electronic permittivity was typically 6% from the measured one, and no crystal's mean error was much over 10%, except in two compounds of Eu, whose values were 20 and 51% too high."}, "notes": ["The indices and the reflectance, at normal incidence, hold well below the gap and above the vibrations, and the polarisability is by Clausius and Mossotti's relation. A single permittivity is a mean over directions, and the single index and the reflectance follow from the mean electronic permittivity. The principal indices are listed lowest first, and the birefringence is their spread.", "Tensors have x along a and y in the plane of a and b, and a Born tensor is that of the atom at its site's listed position, with a row for each direction of the field. An element's sites are numbered in the structure's order.", "The structure's stability wasn't tested in HSE06.", "The remaining notes are on the crystal's structure and ground state.", "r²SCAN+U can choose the wrong magnetic order, or give one to a crystal that really has none.", "A U can give moments to a compound with one d electron that really has none, as it does the metal SrVO₃, and VO₂, whose ions really pair."], "caution": "The crystal's structure or ground state is in some doubt; see the notes after the results.", "values": {"electronic_permittivity": 2.99, "refractive_index": 1.73, "principal_refractive_indices": [1.644, 1.749, 1.791], "birefringence": 0.147, "reflectance_below_the_gap": 0.071, "electronic_polarisability_Å3_per_formula_unit": 6.61, "electronic_permittivity_tensor": [[2.7, 0, 0], [0, 3.06, 0], [0, 0, 3.21]], "born_charges_e": [{"site": "Mg", "mean": 2.25, "tensor": [[2.59, 0, 0], [0, 2.23, 0], [0, 0, 1.93]]}, {"site": "V", "mean": 3.2, "tensor": [[2.25, 0, 0], [0, 3.46, 0], [0, 0, 3.87]]}, {"site": "O1", "mean": -1.68, "tensor": [[-0.76, 0, 0], [0, -3.48, 0], [0, 0, -0.79]]}, {"site": "O2", "mean": -1.89, "tensor": [[-2.04, 0, 0], [0, -1.11, 0.42], [0, 0.6, -2.51]]}]}, "structure": {"cell": {"a": 5.258, "b": 10.104, "c": 5.229}, "sites": [["Mg", "4c", 0, 0.0743, 0.25], ["V", "4c", 0, 0.4294, 0.25], ["O", "4c", 0, 0.2663, 0.25], ["O", "8e", 0.2623, 0, 0]], "relaxed_in": "r²SCAN+U (U = 1 eV on V)", "starting_structure": "a measured one from the Crystallography Open Database"}, "ground_state": {"method": "r²SCAN+U", "program": "dft", "energy_above_hull_meV_per_atom": 0, "magnetic_order": "antiferromagnetic", "kind_of_order_is_decided_in_this_method": false}, "notes_on_the_results": {"notes": ["The remaining notes are on the crystal's structure and ground state.", "The crystal's relaxation began in space group Cmc2_1 with 10 atoms in the primitive cell, and ended within 0.03 Å of the higher symmetry of space group Cmcm.", "The magnetic order is undecided, since the lowest states are too close to rank with confidence.", "The gap depends on the order: in r²SCAN+U and on the same k-points, another state, with a net moment of 1.0 μB per formula unit, has a gap that is 0.14 eV narrower."]}, "run_times": {"this_property": ["HSE06 single point (20 atoms, 18 k-points, spin-polarised): 1.9 min on 16 vCPUs (Intel Xeon).", "HSE06 DFPT permittivity and Born charges with their ground state (20 atoms, 18 k-points, spin-polarised): 16 min on 16 vCPUs (Intel Xeon).", "Together these used 4.8 vCPU-hours."]}}